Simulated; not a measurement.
{"material": "amorphous Zr₀.₆Hf₀.₄O₂ on 4H-SiC", "family": "amorphous insulators on GaN and silicon carbide", "design": {"channel": "4H-SiC", "host": "Zr", "guest": "Hf", "share": 0.4, "nitrogen": 0}, "what": "one periodic stack of amorphous Zr₀.₆Hf₀.₄O₂ and 4H-SiC(0001), with two interfaces", "formula": "Hf12Zr18C120H24O72Si120", "method": "Quenched from the melt with the learned potential PET-MAD, and partly relaxed in r²SCAN with the channel's inner planes held. The barriers use this stack's line-up, HSE06 edges for the channel, and dielectric-dependent PBE0 edges for the vibrating glass. The channel is two mirrored halves, whose backs are capped with hydrogen and face each other across a gap.", "check_against_measurements": {"summary": "Barriers for holes were compared with 18 photoemission values from three groups, mostly of simple oxides on GaN. A change of insulator within one group's values was 0.63 eV off, against 1.03 eV for predicting no change, but among the metal oxides alone it was hardly better than predicting no change. Barriers for electrons failed the same check (1.6 eV off, no better than no change), and oxynitrides, the interface's own dipole and the other properties are unchecked.", "properties": {"barrier for holes": {"bar": "missed, with an error in a change of 0.63 eV, where 0.5 was allowed and predicting no change gives 1.03", "least_change_taken_as_resolved": "0.65 eV"}}, "failed": {"barrier for electrons": "an error in a change of 1.63 eV, against a bar of 0.50 and 1.60 for predicting no change"}}, "known_limit": "Against 12 measured cases on GaN and SiC, ten of this method's conduction edges were within about 0.8 eV, as often high as low. MgO's was about 3 eV too low, and that of an oxide of Al and Ti 1.5 eV too high. So a change in the barrier for electrons between insulators was no better than predicting none.", "caveats": ["By our own rule, a cell is partly crystallised if its cations' strongest Bragg peak is over half a perfect crystal's. Glassy ones have 0.15 to 0.4 of it, and some lie between.", "The hybrid's gaps of these glasses can miss those of real films by about 2 eV either way. Silica's is 9.9 eV against a measured 8.9 (Afanas'ev and Stesmans, 2000), and MgO's barriers on GaN are 2.3 eV for holes and 0.1 for electrons, against a measured 1.2 and 2.8 (Supardan and colleagues, 2019)."], "quench_ps": 13.8, "partly_crystallised": false, "strongest_bragg_peak_of_the_cations": 0.346, "barriers_ev": {"electrons": 0.581, "holes": 1.914}, "r2scan_gap_at_one_k_point_ev": 2.797, "largest_force_left_ev_angstrom": 0.067, "structure_from_learned_potential": {"lattice_angstrom": [[9.228, 5.328, 0.0], [-9.228, 5.328, 0.0], [0.0, 0.0, 43.588]], "sites_fractional": [["Si", 0.0022, 0.5057, 0.6293], ["Si", 0.1684, 0.8359, 0.6268], ["Si", 0.0066, 0.0099, 0.6315], ["Si", 0.1716, 0.3413, 0.63], ["Si", 0.3328, 0.6683, 0.6278], ["Si", 0.3338, 0.1735, 0.6275], ["Si", 0.5056, 0.5078, 0.6304], ["Si", 0.6677, 0.837, 0.6286], ["Si", 0.5021, 0.0017, 0.6285], ["Si", 0.6708, 0.335, 0.6307], ["Si", 0.8351, 0.6719, 0.6294], ["Si", 0.836, 0.1685, 0.6289], ["C", 0.1666, 0.6688, 0.6135], ["C", 0.3361, 0.0049, 0.6145], ["C", 0.168, 0.1736, 0.6143], ["C", 0.3373, 0.5034, 0.6146], ["C", 0.5008, 0.8357, 0.6142], ["C", 0.5046, 0.3388, 0.6158], ["C", 0.6699, 0.6716, 0.6146], ["C", 0.8369, 0.0024, 0.6153], ["C", 0.6683, 0.168, 0.6146], ["C", 0.8347, 0.504, 0.6152], ["C", 0.0017, 0.8394, 0.6153], ["C", 0.0031, 0.3385, 0.6154], ["Si", 0.166, 0.6664, 0.5706], ["Si", 0.3341, 0.001, 0.5708], ["Si", 0.1664, 0.1679, 0.5711], ["Si", 0.3339, 0.5, 0.5712], ["Si", 0.5003, 0.8337, 0.5708], ["Si", 0.5012, 0.3348, 0.5716], ["Si", 0.6672, 0.6674, 0.5712], ["Si", 0.8343, 0.0003, 0.5715], ["Si", 0.6668, 0.1669, 0.5712], ["Si", 0.8334, 0.5007, 0.5715], ["Si", 0.9997, 0.8346, 0.5714], ["Si", 0.0006, 0.3343, 0.5714], ["C", 0.1667, 0.5, 0.5566], ["C", 0.3333, 0.8333, 0.5566], ["C", 0.1667, 1.0, 0.5566], ["C", 0.3333, 0.3333, 0.5566], ["C", 0.5, 0.6667, 0.5566], ["C", 0.5, 0.1667, 0.5566], ["C", 0.6667, 0.5, 0.5566], ["C", 0.8333, 0.8333, 0.5566], ["C", 0.6667, 1.0, 0.5566], ["C", 0.8333, 0.3333, 0.5566], ["C", 0.0, 0.6667, 0.5566], ["C", 0.0, 0.1667, 0.5566], ["Si", 0.1667, 0.5, 0.5132], ["Si", 0.3333, 0.8333, 0.5132], ["Si", 0.1667, 1.0, 0.5132], ["Si", 0.3333, 0.3333, 0.5132], ["Si", 0.5, 0.6667, 0.5132], ["Si", 0.5, 0.1667, 0.5132], ["Si", 0.6667, 0.5, 0.5132], ["Si", 0.8333, 0.8333, 0.5132], ["Si", 0.6667, 1.0, 0.5132], ["Si", 0.8333, 0.3333, 0.5132], ["Si", 0.0, 0.6667, 0.5132], ["Si", 0.0, 0.1667, 0.5132], ["C", 0.1667, 0.6667, 0.4987], ["C", 0.3333, 0.0, 0.4987], ["C", 0.1667, 0.1667, 0.4987], ["C", 0.3333, 0.5, 0.4987], ["C", 0.5, 0.8333, 0.4987], ["C", 0.5, 0.3333, 0.4987], ["C", 0.6667, 0.6667, 0.4987], ["C", 0.8333, 0.0, 0.4987], ["C", 0.6667, 0.1667, 0.4987], ["C", 0.8333, 0.5, 0.4987], ["C", 0.0, 0.8333, 0.4987], ["C", 0.0, 0.3333, 0.4987], ["Si", 0.1667, 0.6667, 0.4554], ["Si", 0.3333, 0.0, 0.4554], ["Si", 0.1667, 0.1667, 0.4554], ["Si", 0.3333, 0.5, 0.4554], ["Si", 0.5, 0.8333, 0.4554], ["Si", 0.5, 0.3333, 0.4554], ["Si", 0.6667, 0.6667, 0.4554], ["Si", 0.8333, 0.0, 0.4554], ["Si", 0.6667, 0.1667, 0.4554], ["Si", 0.8333, 0.5, 0.4554], ["Si", 0.0, 0.8333, 0.4554], ["Si", 0.0, 0.3333, 0.4554], ["C", 1.0, 0.5, 0.4411], ["C", 0.1667, 0.8333, 0.4411], ["C", 0.0, 0.0, 0.4411], ["C", 0.1667, 0.3333, 0.4411], ["C", 0.3333, 0.6667, 0.4411], ["C", 0.3333, 0.1667, 0.4411], ["C", 0.5, 0.5, 0.4411], ["C", 0.6667, 0.8333, 0.4411], ["C", 0.5, 1.0, 0.4411], ["C", 0.6667, 0.3333, 0.4411], ["C", 0.8333, 0.6667, 0.4411], ["C", 0.8333, 0.1667, 0.4411], ["Si", 1.0, 0.5, 0.3977], ["Si", 0.1667, 0.8333, 0.3977], ["Si", 0.0, 0.0, 0.3977], ["Si", 0.1667, 0.3333, 0.3977], ["Si", 0.3333, 0.6667, 0.3977], ["Si", 0.3333, 0.1667, 0.3977], ["Si", 0.5, 0.5, 0.3977], ["Si", 0.6667, 0.8333, 0.3977], ["Si", 0.5, 1.0, 0.3977], ["Si", 0.6667, 0.3333, 0.3977], ["Si", 0.8333, 0.6667, 0.3977], ["Si", 0.8333, 0.1667, 0.3977], ["C", 0.1667, 0.6667, 0.3832], ["C", 0.3333, 0.0, 0.3832], ["C", 0.1667, 0.1667, 0.3832], ["C", 0.3333, 0.5, 0.3832], ["C", 0.5, 0.8333, 0.3832], ["C", 0.5, 0.3333, 0.3832], ["C", 0.6667, 0.6667, 0.3832], ["C", 0.8333, 0.0, 0.3832], ["C", 0.6667, 0.1667, 0.3832], ["C", 0.8333, 0.5, 0.3832], ["C", 0.0, 0.8333, 0.3832], ["C", 0.0, 0.3333, 0.3832], ["H", 0.1667, 0.6667, 0.3586], ["H", 0.3333, 0.0, 0.3586], ["H", 0.1667, 0.1667, 0.3586], ["H", 0.3333, 0.5, 0.3586], ["H", 0.5, 0.8333, 0.3586], ["H", 0.5, 0.3333, 0.3586], ["H", 0.6667, 0.6667, 0.3586], ["H", 0.8333, 0.0, 0.3586], ["H", 0.6667, 0.1667, 0.3586], ["H", 0.8333, 0.5, 0.3586], ["H", 0.0, 0.8333, 0.3586], ["H", 0.0, 0.3333, 0.3586], ["Si", 0.0027, 0.5059, 0.0013], ["Si", 0.1663, 0.8322, 0.9993], ["Si", 0.0002, 0.0006, 0.9997], ["Si", 0.1652, 0.3316, 0.0001], ["Si", 0.333, 0.668, 0.9994], ["Si", 0.3326, 0.1676, 0.9996], ["Si", 0.4996, 0.4995, 0.0004], ["Si", 0.6659, 0.8315, 0.9998], ["Si", 0.5004, 0.0028, 0.9984], ["Si", 0.6678, 0.3321, 0.9986], ["Si", 0.8312, 0.6676, 0.9992], ["Si", 0.8293, 0.1636, 0.0016], ["C", 0.1684, 0.6694, 0.0151], ["C", 0.3323, 0.9996, 0.0133], ["C", 0.1652, 0.1661, 0.0146], ["C", 0.3316, 0.4996, 0.0138], ["C", 0.5003, 0.8348, 0.0134], ["C", 0.501, 0.3329, 0.0139], ["C", 0.666, 0.6665, 0.0148], ["C", 0.8333, 0.9989, 0.0144], ["C", 0.6657, 0.1664, 0.0148], ["C", 0.8329, 0.5015, 0.0136], ["C", 1.0, 0.8338, 0.0137], ["C", 0.9982, 0.3339, 0.014], ["Si", 0.1671, 0.6676, 0.058], ["Si", 0.3332, 0.9999, 0.0571], ["Si", 0.1664, 0.1665, 0.0578], ["Si", 0.3329, 0.5, 0.0575], ["Si", 0.5, 0.8337, 0.0572], ["Si", 0.5003, 0.3331, 0.0573], ["Si", 0.6668, 0.6667, 0.0578], ["Si", 0.8333, 0.9996, 0.0578], ["Si", 0.666, 0.1664, 0.0578], ["Si", 0.8328, 0.5002, 0.0574], ["Si", 0.0002, 0.8336, 0.0574], ["Si", 0.9996, 0.3335, 0.0578], ["C", 0.1667, 0.5, 0.0721], ["C", 0.3333, 0.8333, 0.0721], ["C", 0.1667, 1.0, 0.0721], ["C", 0.3333, 0.3333, 0.0721], ["C", 0.5, 0.6667, 0.0721], ["C", 0.5, 0.1667, 0.0721], ["C", 0.6667, 0.5, 0.0721], ["C", 0.8333, 0.8333, 0.0721], ["C", 0.6667, 1.0, 0.0721], ["C", 0.8333, 0.3333, 0.0721], ["C", 0.0, 0.6667, 0.0721], ["C", 0.0, 0.1667, 0.0721], ["Si", 0.1667, 0.5, 0.1155], ["Si", 0.3333, 0.8333, 0.1155], ["Si", 0.1667, 1.0, 0.1155], ["Si", 0.3333, 0.3333, 0.1155], ["Si", 0.5, 0.6667, 0.1155], ["Si", 0.5, 0.1667, 0.1155], ["Si", 0.6667, 0.5, 0.1155], ["Si", 0.8333, 0.8333, 0.1155], ["Si", 0.6667, 1.0, 0.1155], ["Si", 0.8333, 0.3333, 0.1155], ["Si", 0.0, 0.6667, 0.1155], ["Si", 0.0, 0.1667, 0.1155], ["C", 0.1667, 0.6667, 0.13], ["C", 0.3333, 0.0, 0.13], ["C", 0.1667, 0.1667, 0.13], ["C", 0.3333, 0.5, 0.13], ["C", 0.5, 0.8333, 0.13], ["C", 0.5, 0.3333, 0.13], ["C", 0.6667, 0.6667, 0.13], ["C", 0.8333, 0.0, 0.13], ["C", 0.6667, 0.1667, 0.13], ["C", 0.8333, 0.5, 0.13], ["C", 0.0, 0.8333, 0.13], ["C", 0.0, 0.3333, 0.13], ["Si", 0.1667, 0.6667, 0.1733], ["Si", 0.3333, 0.0, 0.1733], ["Si", 0.1667, 0.1667, 0.1733], ["Si", 0.3333, 0.5, 0.1733], ["Si", 0.5, 0.8333, 0.1733], ["Si", 0.5, 0.3333, 0.1733], ["Si", 0.6667, 0.6667, 0.1733], ["Si", 0.8333, 0.0, 0.1733], ["Si", 0.6667, 0.1667, 0.1733], ["Si", 0.8333, 0.5, 0.1733], ["Si", 0.0, 0.8333, 0.1733], ["Si", 0.0, 0.3333, 0.1733], ["C", 1.0, 0.5, 0.1876], ["C", 0.1667, 0.8333, 0.1876], ["C", 0.0, 0.0, 0.1876], ["C", 0.1667, 0.3333, 0.1876], ["C", 0.3333, 0.6667, 0.1876], ["C", 0.3333, 0.1667, 0.1876], ["C", 0.5, 0.5, 0.1876], ["C", 0.6667, 0.8333, 0.1876], ["C", 0.5, 1.0, 0.1876], ["C", 0.6667, 0.3333, 0.1876], ["C", 0.8333, 0.6667, 0.1876], ["C", 0.8333, 0.1667, 0.1876], ["Si", 1.0, 0.5, 0.2311], ["Si", 0.1667, 0.8333, 0.2311], ["Si", 0.0, 0.0, 0.2311], ["Si", 0.1667, 0.3333, 0.2311], ["Si", 0.3333, 0.6667, 0.2311], ["Si", 0.3333, 0.1667, 0.2311], ["Si", 0.5, 0.5, 0.2311], ["Si", 0.6667, 0.8333, 0.2311], ["Si", 0.5, 1.0, 0.2311], ["Si", 0.6667, 0.3333, 0.2311], ["Si", 0.8333, 0.6667, 0.2311], ["Si", 0.8333, 0.1667, 0.2311], ["C", 0.1667, 0.6667, 0.2455], ["C", 0.3333, 0.0, 0.2455], ["C", 0.1667, 0.1667, 0.2455], ["C", 0.3333, 0.5, 0.2455], ["C", 0.5, 0.8333, 0.2455], ["C", 0.5, 0.3333, 0.2455], ["C", 0.6667, 0.6667, 0.2455], ["C", 0.8333, 0.0, 0.2455], ["C", 0.6667, 0.1667, 0.2455], ["C", 0.8333, 0.5, 0.2455], ["C", 0.0, 0.8333, 0.2455], ["C", 0.0, 0.3333, 0.2455], ["H", 0.1667, 0.6667, 0.2701], ["H", 0.3333, 0.0, 0.2701], ["H", 0.1667, 0.1667, 0.2701], ["H", 0.3333, 0.5, 0.2701], ["H", 0.5, 0.8333, 0.2701], ["H", 0.5, 0.3333, 0.2701], ["H", 0.6667, 0.6667, 0.2701], ["H", 0.8333, 0.0, 0.2701], ["H", 0.6667, 0.1667, 0.2701], ["H", 0.8333, 0.5, 0.2701], ["H", 0.0, 0.8333, 0.2701], ["H", 0.0, 0.3333, 0.2701], ["O", 0.008, 0.6717, 0.9075], ["O", 0.1491, 0.317, 0.9624], ["O", 0.515, 0.682, 0.9041], ["O", 0.1711, 0.6718, 0.7211], ["Zr", 0.6641, 0.6716, 0.6993], ["O", 0.8082, 0.2386, 0.7765], ["O", 0.1534, 0.816, 0.9611], ["Zr", 0.3293, 0.015, 0.6915], ["O", 0.8317, 0.3188, 0.907], ["O", 0.2818, 0.6073, 0.8375], ["Zr", 0.8425, 0.5447, 0.8734], ["O", 0.3541, 0.1532, 0.8454], ["O", 0.3327, 0.1769, 0.7223], ["O", 0.1824, 0.3524, 0.6685], ["O", 0.3246, 0.7974, 0.8932], ["O", 0.3458, 0.3352, 0.904], ["O", 0.6606, 0.4911, 0.9018], ["Hf", 0.167, 0.1957, 0.6996], ["O", 0.1311, 0.4828, 0.9083], ["O", 0.509, 0.9363, 0.8487], ["O", 0.944, 0.5767, 0.7869], ["Zr", 0.1111, 0.6332, 0.8147], ["O", 0.8244, 0.8241, 0.9125], ["O", 0.4923, 0.1602, 0.8951], ["O", 0.6668, 0.0185, 0.9103], ["O", 0.2578, 0.7282, 0.7831], ["O", 0.6876, 0.329, 0.6677], ["O", 0.5798, 0.9731, 0.7847], ["O", 0.5078, 0.0196, 0.9614], ["O", 0.021, 0.3524, 0.7214], ["Hf", 0.2355, 0.0561, 0.8064], ["O", 0.8245, 0.1549, 0.8463], ["O", 0.4334, 0.9659, 0.7272], ["O", 0.6593, 0.4306, 0.843], ["O", 0.7697, 0.7022, 0.783], ["Hf", 0.6625, 0.6136, 0.8232], ["O", 0.3806, 0.0568, 0.7798], ["O", 0.8627, 0.4921, 0.72], ["O", 0.1717, 0.8349, 0.6646], ["Zr", 0.2522, 0.549, 0.7034], ["Zr", 0.3604, 0.9722, 0.8665], ["O", 0.9801, 0.4867, 0.8518], ["Zr", 0.5931, 0.9177, 0.703], ["O", 0.7, 0.1384, 0.7204], ["O", 0.1486, 0.2972, 0.8492], ["O", 0.5945, 0.5228, 0.732], ["O", 0.323, 0.6732, 0.9622], ["O", 0.2011, 0.8645, 0.834], ["Hf", 0.2854, 0.4291, 0.8175], ["O", 0.826, 0.1554, 0.963], ["O", 0.871, 0.7247, 0.727], ["O", 0.248, 0.24, 0.7895], ["Hf", 0.8075, 0.989, 0.9305], ["O", 0.8814, 0.0275, 0.7886], ["O", 0.8503, 0.6972, 0.849], ["O", 0.6598, 0.8366, 0.6666], ["O", 0.1446, 0.8953, 0.7166], ["Zr", 0.9846, 0.344, 0.9381], ["O", 0.6751, 0.3217, 0.9616], ["Zr", 0.4811, 0.3386, 0.8727], ["O", 0.838, 0.1695, 0.6661], ["O", 0.5232, 0.5287, 0.6677], ["Hf", 0.0029, 0.8287, 0.9312], ["O", 0.4666, 0.7044, 0.7142], ["O", 0.998, 0.9989, 0.9611], ["O", 0.6761, 0.8317, 0.9621], ["Hf", 0.4209, 0.3566, 0.7539], ["Hf", 0.6009, 0.1378, 0.7608], ["O", 0.0191, 0.5163, 0.9635], ["Zr", 0.2005, 0.6773, 0.9282], ["O", 0.3212, 0.1696, 0.6654], ["Hf", 0.0081, 0.6891, 0.6975], ["Zr", 0.9928, 0.259, 0.7637], ["Zr", 0.6319, 0.6296, 0.9299], ["Hf", 0.8399, 0.3176, 0.6949], ["O", 0.1212, 0.424, 0.792], ["O", 0.4752, 0.4944, 0.7917], ["O", 0.0293, 0.0369, 0.6688], ["Zr", 0.9872, 0.3066, 0.8681], ["O", 0.317, 0.6596, 0.6645], ["O", 0.606, 0.3334, 0.765], ["O", 0.8293, 0.6773, 0.9615], ["O", 0.2859, 0.3938, 0.7268], ["O", 0.492, 0.991, 0.6671], ["Hf", 0.7845, 0.5405, 0.7576], ["Zr", 0.4583, 0.7252, 0.8644], ["O", 0.0904, 0.9062, 0.7765], ["O", 0.9927, 0.1754, 0.9114], ["Zr", 0.2002, 0.1872, 0.9293], ["O", 0.8381, 0.6794, 0.6679], ["O", 0.6415, 0.7902, 0.8357], ["Zr", 0.9051, 0.9026, 0.7559], ["O", 0.157, 0.9992, 0.9088], ["O", 0.4635, 0.5135, 0.8507], ["O", 0.5053, 0.5083, 0.9633], ["Hf", 0.6242, 0.1669, 0.9284], ["O", 0.74, 0.8762, 0.7247], ["Zr", 0.2452, 0.8564, 0.7544], ["O", 0.3207, 0.1714, 0.9626], ["O", 0.0316, 0.1075, 0.7362], ["O", 0.0011, 0.5123, 0.6678], ["Zr", 0.7112, 0.9936, 0.8175]]}, "structure_after_r2scan": {"lattice_angstrom": [[9.228, 5.328, 0.0], [-9.228, 5.328, 0.0], [0.0, 0.0, 43.588]], "sites_fractional": [["Si", 1.0, 0.5017, 0.6291], ["Si", 0.1661, 0.8321, 0.6269], ["Si", 0.0041, 0.0061, 0.6309], ["Si", 0.1699, 0.3379, 0.6296], ["Si", 0.3306, 0.6649, 0.6278], ["Si", 0.3315, 0.169, 0.6277], ["Si", 0.5034, 0.5041, 0.6301], ["Si", 0.6656, 0.8337, 0.6285], ["Si", 0.4999, 0.9985, 0.6286], ["Si", 0.6688, 0.3317, 0.6303], ["Si", 0.8333, 0.6684, 0.6291], ["Si", 0.8342, 0.1655, 0.6283], ["C", 0.1651, 0.666, 0.6135], ["C", 0.334, 0.0014, 0.6145], ["C", 0.1668, 0.1705, 0.6142], ["C", 0.3357, 0.5009, 0.6145], ["C", 0.4989, 0.8328, 0.6144], ["C", 0.5021, 0.335, 0.6159], ["C", 0.6683, 0.6688, 0.6145], ["C", 0.8346, 0.9993, 0.6151], ["C", 0.6663, 0.165, 0.6145], ["C", 0.8331, 0.5011, 0.615], ["C", 0.0002, 0.8363, 0.6152], ["C", 0.0016, 0.3354, 0.6151], ["Si", 0.1658, 0.6659, 0.5706], ["Si", 0.3337, 0.0003, 0.5709], ["Si", 0.1663, 0.1675, 0.5711], ["Si", 0.3338, 0.4997, 0.5712], ["Si", 0.4999, 0.8333, 0.571], ["Si", 0.5006, 0.3339, 0.5717], ["Si", 0.667, 0.667, 0.5712], ["Si", 0.8338, 0.9995, 0.5714], ["Si", 0.6663, 0.1662, 0.5712], ["Si", 0.8332, 0.5001, 0.5714], ["Si", 0.9995, 0.834, 0.5714], ["Si", 0.0006, 0.334, 0.5714], ["C", 0.1667, 0.5, 0.5566], ["C", 0.3333, 0.8333, 0.5566], ["C", 0.1667, 1.0, 0.5566], ["C", 0.3333, 0.3333, 0.5566], ["C", 0.5, 0.6667, 0.5566], ["C", 0.5, 0.1667, 0.5566], ["C", 0.6667, 0.5, 0.5566], ["C", 0.8333, 0.8333, 0.5566], ["C", 0.6667, 1.0, 0.5566], ["C", 0.8333, 0.3333, 0.5566], ["C", 0.0, 0.6667, 0.5566], ["C", 0.0, 0.1667, 0.5566], ["Si", 0.1667, 0.5, 0.5132], ["Si", 0.3333, 0.8333, 0.5132], ["Si", 0.1667, 1.0, 0.5132], ["Si", 0.3333, 0.3333, 0.5132], ["Si", 0.5, 0.6667, 0.5132], ["Si", 0.5, 0.1667, 0.5132], ["Si", 0.6667, 0.5, 0.5132], ["Si", 0.8333, 0.8333, 0.5132], ["Si", 0.6667, 1.0, 0.5132], ["Si", 0.8333, 0.3333, 0.5132], ["Si", 0.0, 0.6667, 0.5132], ["Si", 0.0, 0.1667, 0.5132], ["C", 0.1667, 0.6667, 0.4987], ["C", 0.3333, 0.0, 0.4987], ["C", 0.1667, 0.1667, 0.4987], ["C", 0.3333, 0.5, 0.4987], ["C", 0.5, 0.8333, 0.4987], ["C", 0.5, 0.3333, 0.4987], ["C", 0.6667, 0.6667, 0.4987], ["C", 0.8333, 0.0, 0.4987], ["C", 0.6667, 0.1667, 0.4987], ["C", 0.8333, 0.5, 0.4987], ["C", 0.0, 0.8333, 0.4987], ["C", 0.0, 0.3333, 0.4987], ["Si", 0.1667, 0.6667, 0.4554], ["Si", 0.3333, 0.0, 0.4554], ["Si", 0.1667, 0.1667, 0.4554], ["Si", 0.3333, 0.5, 0.4554], ["Si", 0.5, 0.8333, 0.4554], ["Si", 0.5, 0.3333, 0.4554], ["Si", 0.6667, 0.6667, 0.4554], ["Si", 0.8333, 0.0, 0.4554], ["Si", 0.6667, 0.1667, 0.4554], ["Si", 0.8333, 0.5, 0.4554], ["Si", 0.0, 0.8333, 0.4554], ["Si", 0.0, 0.3333, 0.4554], ["C", 1.0, 0.5, 0.4411], ["C", 0.1667, 0.8333, 0.4411], ["C", 0.0, 0.0, 0.4411], ["C", 0.1667, 0.3333, 0.4411], ["C", 0.3333, 0.6667, 0.4411], ["C", 0.3333, 0.1667, 0.4411], ["C", 0.5, 0.5, 0.4411], ["C", 0.6667, 0.8333, 0.4411], ["C", 0.5, 1.0, 0.4411], ["C", 0.6667, 0.3333, 0.4411], ["C", 0.8333, 0.6667, 0.4411], ["C", 0.8333, 0.1667, 0.4411], ["Si", 1.0, 0.5, 0.3977], ["Si", 0.1667, 0.8333, 0.3977], ["Si", 0.0, 0.0, 0.3977], ["Si", 0.1667, 0.3333, 0.3977], ["Si", 0.3333, 0.6667, 0.3977], ["Si", 0.3333, 0.1667, 0.3977], ["Si", 0.5, 0.5, 0.3977], ["Si", 0.6667, 0.8333, 0.3977], ["Si", 0.5, 1.0, 0.3977], ["Si", 0.6667, 0.3333, 0.3977], ["Si", 0.8333, 0.6667, 0.3977], ["Si", 0.8333, 0.1667, 0.3977], ["C", 0.1667, 0.6667, 0.3832], ["C", 0.3333, 0.0, 0.3832], ["C", 0.1667, 0.1667, 0.3832], ["C", 0.3333, 0.5, 0.3832], ["C", 0.5, 0.8333, 0.3832], ["C", 0.5, 0.3333, 0.3832], ["C", 0.6667, 0.6667, 0.3832], ["C", 0.8333, 0.0, 0.3832], ["C", 0.6667, 0.1667, 0.3832], ["C", 0.8333, 0.5, 0.3832], ["C", 0.0, 0.8333, 0.3832], ["C", 0.0, 0.3333, 0.3832], ["H", 0.1667, 0.6667, 0.3586], ["H", 0.3333, 0.0, 0.3586], ["H", 0.1667, 0.1667, 0.3586], ["H", 0.3333, 0.5, 0.3586], ["H", 0.5, 0.8333, 0.3586], ["H", 0.5, 0.3333, 0.3586], ["H", 0.6667, 0.6667, 0.3586], ["H", 0.8333, 0.0, 0.3586], ["H", 0.6667, 0.1667, 0.3586], ["H", 0.8333, 0.5, 0.3586], ["H", 0.0, 0.8333, 0.3586], ["H", 0.0, 0.3333, 0.3586], ["Si", 0.0022, 0.5047, 0.0013], ["Si", 0.1661, 0.8308, 0.9994], ["Si", 0.0, 0.9991, 0.9997], ["Si", 0.1653, 0.3301, 0.0002], ["Si", 0.3327, 0.6664, 0.9994], ["Si", 0.3325, 0.1663, 0.9997], ["Si", 0.4993, 0.4981, 0.0002], ["Si", 0.6648, 0.8295, 0.9998], ["Si", 0.4995, 0.0008, 0.9987], ["Si", 0.6675, 0.3307, 0.9988], ["Si", 0.8307, 0.6659, 0.9992], ["Si", 0.8282, 0.1618, 0.0015], ["C", 0.1682, 0.6679, 0.015], ["C", 0.3319, 0.9984, 0.0134], ["C", 0.1652, 0.1649, 0.0146], ["C", 0.3315, 0.4984, 0.0137], ["C", 0.4998, 0.8332, 0.0134], ["C", 0.5008, 0.3318, 0.0138], ["C", 0.6656, 0.6651, 0.0146], ["C", 0.8326, 0.9974, 0.0141], ["C", 0.6651, 0.1648, 0.0148], ["C", 0.8326, 0.5002, 0.0136], ["C", 0.9996, 0.8323, 0.0135], ["C", 0.9978, 0.3324, 0.0138], ["Si", 0.1672, 0.6673, 0.058], ["Si", 0.333, 0.9995, 0.0572], ["Si", 0.1664, 0.1662, 0.0577], ["Si", 0.333, 0.4997, 0.0574], ["Si", 0.4999, 0.8334, 0.0572], ["Si", 0.5004, 0.3329, 0.0573], ["Si", 0.6665, 0.6664, 0.0577], ["Si", 0.8331, 0.9992, 0.0577], ["Si", 0.666, 0.1662, 0.0578], ["Si", 0.8327, 0.5, 0.0574], ["Si", 0.0, 0.8332, 0.0573], ["Si", 0.9995, 0.3331, 0.0577], ["C", 0.1667, 0.5, 0.0721], ["C", 0.3333, 0.8333, 0.0721], ["C", 0.1667, 1.0, 0.0721], ["C", 0.3333, 0.3333, 0.0721], ["C", 0.5, 0.6667, 0.0721], ["C", 0.5, 0.1667, 0.0721], ["C", 0.6667, 0.5, 0.0721], ["C", 0.8333, 0.8333, 0.0721], ["C", 0.6667, 1.0, 0.0721], ["C", 0.8333, 0.3333, 0.0721], ["C", 0.0, 0.6667, 0.0721], ["C", 0.0, 0.1667, 0.0721], ["Si", 0.1667, 0.5, 0.1155], ["Si", 0.3333, 0.8333, 0.1155], ["Si", 0.1667, 1.0, 0.1155], ["Si", 0.3333, 0.3333, 0.1155], ["Si", 0.5, 0.6667, 0.1155], ["Si", 0.5, 0.1667, 0.1155], ["Si", 0.6667, 0.5, 0.1155], ["Si", 0.8333, 0.8333, 0.1155], ["Si", 0.6667, 1.0, 0.1155], ["Si", 0.8333, 0.3333, 0.1155], ["Si", 0.0, 0.6667, 0.1155], ["Si", 0.0, 0.1667, 0.1155], ["C", 0.1667, 0.6667, 0.13], ["C", 0.3333, 0.0, 0.13], ["C", 0.1667, 0.1667, 0.13], ["C", 0.3333, 0.5, 0.13], ["C", 0.5, 0.8333, 0.13], ["C", 0.5, 0.3333, 0.13], ["C", 0.6667, 0.6667, 0.13], ["C", 0.8333, 0.0, 0.13], ["C", 0.6667, 0.1667, 0.13], ["C", 0.8333, 0.5, 0.13], ["C", 0.0, 0.8333, 0.13], ["C", 0.0, 0.3333, 0.13], ["Si", 0.1667, 0.6667, 0.1733], ["Si", 0.3333, 0.0, 0.1733], ["Si", 0.1667, 0.1667, 0.1733], ["Si", 0.3333, 0.5, 0.1733], ["Si", 0.5, 0.8333, 0.1733], ["Si", 0.5, 0.3333, 0.1733], ["Si", 0.6667, 0.6667, 0.1733], ["Si", 0.8333, 0.0, 0.1733], ["Si", 0.6667, 0.1667, 0.1733], ["Si", 0.8333, 0.5, 0.1733], ["Si", 0.0, 0.8333, 0.1733], ["Si", 0.0, 0.3333, 0.1733], ["C", 1.0, 0.5, 0.1876], ["C", 0.1667, 0.8333, 0.1876], ["C", 0.0, 0.0, 0.1876], ["C", 0.1667, 0.3333, 0.1876], ["C", 0.3333, 0.6667, 0.1876], ["C", 0.3333, 0.1667, 0.1876], ["C", 0.5, 0.5, 0.1876], ["C", 0.6667, 0.8333, 0.1876], ["C", 0.5, 1.0, 0.1876], ["C", 0.6667, 0.3333, 0.1876], ["C", 0.8333, 0.6667, 0.1876], ["C", 0.8333, 0.1667, 0.1876], ["Si", 1.0, 0.5, 0.2311], ["Si", 0.1667, 0.8333, 0.2311], ["Si", 0.0, 0.0, 0.2311], ["Si", 0.1667, 0.3333, 0.2311], ["Si", 0.3333, 0.6667, 0.2311], ["Si", 0.3333, 0.1667, 0.2311], ["Si", 0.5, 0.5, 0.2311], ["Si", 0.6667, 0.8333, 0.2311], ["Si", 0.5, 1.0, 0.2311], ["Si", 0.6667, 0.3333, 0.2311], ["Si", 0.8333, 0.6667, 0.2311], ["Si", 0.8333, 0.1667, 0.2311], ["C", 0.1667, 0.6667, 0.2455], ["C", 0.3333, 0.0, 0.2455], ["C", 0.1667, 0.1667, 0.2455], ["C", 0.3333, 0.5, 0.2455], ["C", 0.5, 0.8333, 0.2455], ["C", 0.5, 0.3333, 0.2455], ["C", 0.6667, 0.6667, 0.2455], ["C", 0.8333, 0.0, 0.2455], ["C", 0.6667, 0.1667, 0.2455], ["C", 0.8333, 0.5, 0.2455], ["C", 0.0, 0.8333, 0.2455], ["C", 0.0, 0.3333, 0.2455], ["H", 0.1667, 0.6667, 0.2701], ["H", 0.3333, 0.0, 0.2701], ["H", 0.1667, 0.1667, 0.2701], ["H", 0.3333, 0.5, 0.2701], ["H", 0.5, 0.8333, 0.2701], ["H", 0.5, 0.3333, 0.2701], ["H", 0.6667, 0.6667, 0.2701], ["H", 0.8333, 0.0, 0.2701], ["H", 0.6667, 0.1667, 0.2701], ["H", 0.8333, 0.5, 0.2701], ["H", 0.0, 0.8333, 0.2701], ["H", 0.0, 0.3333, 0.2701], ["O", 0.011, 0.6718, 0.9073], ["O", 0.1489, 0.3145, 0.9623], ["O", 0.517, 0.6764, 0.9028], ["O", 0.1636, 0.6585, 0.7217], ["Zr", 0.6591, 0.663, 0.699], ["O", 0.8008, 0.2247, 0.7746], ["O", 0.154, 0.8145, 0.9611], ["Zr", 0.3226, 0.0046, 0.6921], ["O", 0.8329, 0.3123, 0.9072], ["O", 0.2779, 0.5869, 0.836], ["Zr", 0.8492, 0.5469, 0.8731], ["O", 0.3718, 0.1678, 0.8439], ["O", 0.3233, 0.1645, 0.7222], ["O", 0.18, 0.3464, 0.6681], ["O", 0.3228, 0.7905, 0.8924], ["O", 0.3494, 0.3323, 0.9044], ["O", 0.6697, 0.4936, 0.902], ["Hf", 0.1599, 0.1863, 0.699], ["O", 0.1312, 0.4797, 0.9089], ["O", 0.5042, 0.9265, 0.8479], ["O", 0.9239, 0.5455, 0.7848], ["Zr", 0.0844, 0.5606, 0.8094], ["O", 0.8256, 0.8221, 0.9125], ["O", 0.4951, 0.158, 0.8962], ["O", 0.6673, 0.0143, 0.9103], ["O", 0.2377, 0.7216, 0.7868], ["O", 0.684, 0.3236, 0.6672], ["O", 0.5726, 0.9591, 0.7839], ["O", 0.5061, 0.0153, 0.9615], ["O", 0.0105, 0.333, 0.7207], ["Hf", 0.2329, 0.0489, 0.8082], ["O", 0.8209, 0.1443, 0.8453], ["O", 0.4233, 0.9514, 0.7276], ["O", 0.6661, 0.4275, 0.8434], ["O", 0.7646, 0.6876, 0.7827], ["Hf", 0.6612, 0.6046, 0.8235], ["O", 0.3732, 0.0451, 0.7801], ["O", 0.8561, 0.4818, 0.7192], ["O", 0.1667, 0.828, 0.6648], ["Zr", 0.2467, 0.5396, 0.7029], ["Zr", 0.362, 0.9735, 0.8675], ["O", 0.9741, 0.4708, 0.8515], ["Zr", 0.5853, 0.906, 0.7031], ["O", 0.6874, 0.1266, 0.7193], ["O", 0.1391, 0.2807, 0.8499], ["O", 0.5836, 0.5105, 0.7312], ["O", 0.3238, 0.6701, 0.9621], ["O", 0.2009, 0.8909, 0.8385], ["Hf", 0.2874, 0.4097, 0.8196], ["O", 0.8233, 0.1527, 0.9627], ["O", 0.8616, 0.7124, 0.7263], ["O", 0.2403, 0.2307, 0.7889], ["Hf", 0.8071, 0.985, 0.9309], ["O", 0.87, 0.0137, 0.7875], ["O", 0.8496, 0.6952, 0.8486], ["O", 0.6561, 0.8299, 0.6666], ["O", 0.1367, 0.8829, 0.7172], ["Zr", 0.9861, 0.3428, 0.939], ["O", 0.6765, 0.3202, 0.9617], ["Zr", 0.4894, 0.3357, 0.874], ["O", 0.8367, 0.1659, 0.6655], ["O", 0.5191, 0.5225, 0.6672], ["Hf", 0.0038, 0.8269, 0.9315], ["O", 0.4602, 0.692, 0.7138], ["O", 0.9983, 0.9976, 0.961], ["O", 0.6743, 0.8276, 0.9619], ["Hf", 0.4108, 0.3435, 0.7538], ["Hf", 0.5904, 0.1228, 0.7604], ["O", 0.0184, 0.5153, 0.9633], ["Zr", 0.2014, 0.6748, 0.9285], ["O", 0.3158, 0.1596, 0.6656], ["Hf", 0.0026, 0.6789, 0.6974], ["Zr", 0.9811, 0.2336, 0.7624], ["Zr", 0.6327, 0.6273, 0.9301], ["Hf", 0.831, 0.3062, 0.6947], ["O", 0.1143, 0.4012, 0.7914], ["O", 0.4735, 0.4806, 0.7919], ["O", 0.0246, 0.0303, 0.6682], ["Zr", 0.9769, 0.288, 0.8696], ["O", 0.3124, 0.6545, 0.6646], ["O", 0.5946, 0.3177, 0.7633], ["O", 0.8295, 0.6755, 0.9614], ["O", 0.2774, 0.3826, 0.7266], ["O", 0.4876, 0.9861, 0.6671], ["Hf", 0.7695, 0.524, 0.756], ["Zr", 0.448, 0.7151, 0.864], ["O", 0.0855, 0.9004, 0.7772], ["O", 0.9921, 0.1715, 0.9116], ["Zr", 0.2021, 0.186, 0.9298], ["O", 0.8352, 0.6729, 0.6675], ["O", 0.6319, 0.7764, 0.835], ["Zr", 0.8988, 0.8872, 0.7564], ["O", 0.1579, 0.998, 0.9093], ["O", 0.4619, 0.5001, 0.8508], ["O", 0.505, 0.5052, 0.9631], ["Hf", 0.6266, 0.1628, 0.9295], ["O", 0.7317, 0.8647, 0.7247], ["Zr", 0.2338, 0.8461, 0.756], ["O", 0.3219, 0.1695, 0.9626], ["O", 0.023, 0.0904, 0.7353], ["O", 0.9974, 0.5052, 0.6677], ["Zr", 0.6984, 0.9786, 0.8178]]}, "definitions": "The barrier for holes is the channel's valence edge less the insulator's, and that for electrons is the insulator's conduction edge less the channel's. By our own rule, the glass's valence edge passes over one filled level for every 20 anions, which in oxides usually puts it 0.2 to 0.7 eV under the highest, and with nitrogen can put it further. Its conduction edge passes over up to as many empty levels that are spread over fewer than ten atoms.", "run_times": ["r²SCAN and HSE06 on the channel's crystal (8 atoms): 8 s on 16 vCPUs (Intel Xeon).", "melt, quench and vibrations of the glass with PET-MAD, 6 runs (99 atoms): 1,718 to 1,877 s each on 4 vCPUs (AMD EPYC).", "r²SCAN relaxation of the glass in the DFT code, 6 runs (99 atoms): 141 to 843 s each on 16 vCPUs (AMD EPYC, Intel Xeon).", "levels of the glass in the DFT code, once with HSE06 and twice with dielectric-dependent PBE0, 6 runs (99 atoms): 269 to 452 s each on 16 vCPUs (AMD EPYC).", "melt and quench of the insulator on the channel with PET-MAD, 10 runs (270 atoms): 1,110 to 1,715 s each on 16 vCPUs (AMD EPYC).", "r²SCAN relaxation of the stack in the DFT code, 10 runs (366 atoms): 184 to 446 s each on 16 vCPUs (AMD EPYC)."]}